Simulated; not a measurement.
{"step": "Al(CH3)2Cl* + NiCl2* → Al(CH3)2Cl2* + NiCl*", "face": "Ni₂Al₃(10-11)", "about": "Part of a network of reactions for the thermal atomic layer deposition of Ni2Al3 on itself. The slab was cut from the crystal at rev-vdW-DF2's lattice (a = 4.023, c = 4.895 Å), and is 8.5 Å thick, with its lowest 56% of atoms held and Al outermost. In rev-vdW-DF2 it had the lowest surface energy of 27 endings of 9 low-index faces that aren't polar, each in its smallest cell, at chemical potentials midway between those of the film's equilibria with its two neighbouring solids. In rev-vdW-DF2's tests of this slab with Cl, CO and an adatom, a finer k-mesh than the energies' moved an energy of adsorption by up to 0.01 eV (0.9%), a wider cell (where the site was the same) by 0.01 eV (0.9%), and more held layers by 0.04 eV (2.9%), where the percentages are of those energies' mean size.", "method": "Plane-wave PAW DFT in our DFT code. rev-vdW-DF2 made the structures and vibrations, from starts that learned potentials proposed, and r²SCAN+rVV10, optB88-vdW and RPBE are single points on those structures. optB88-vdW is close kin to rev-vdW-DF2, so their agreement shows little, and RPBE has no dispersion, so it binds large fragments too weakly. A star marks what is adsorbed. Each fragment is alone in its cell on a clean face, where a film that grows is crowded and rough. Energies are electronic, with no zero-point energy unless they say so. The slab is Al60Ni30, with its lowest 50 atoms held, in a cell of 1.21 nm² by 27.5 Å, with a dipole correction. Its k-mesh is 2×2 shifted for structures and 3×3 for energies, which are extrapolated from a Gaussian smearing of 0.2 eV. Each energy had a search for lower electronic states. rev-vdW-DF2's also tested for a magnet, and the other methods have spin only where it found one. Wavenumbers are with the slab held still, so by the reduced mass the stretch of a bond to one of its atoms is too low, by up to about half where that atom is much the lighter. Reactants and products are each at their lowest found, and apart, from runs that aren't among those timed here. For a metal complex that any cycle doses, a whole silane, H2, O2, O3 and N2O, that is only among the forms in which it lands from the gas. Atoms count as bonded within 1.22 times the sum of their covalent radii plus 0.1 Å, and hollows of different stacking aren't told apart.", "search": "The learned potential PET-MAD began 36 scans and 80 guesses with the bonds half made, and refined the lowest, which it also tried at 24 other places. Another learned potential climbed from 32 copies of the lowest tops. DFT tried 3 of the lowest paths, and a lower one may exist. Moves between sites and conformers are taken to be faster than the step. One calculator jumped between all these structures, which is the likely cause of any warning on its trajectory's energy.", "known_errors": ["Against 15 barriers of small molecules on Ru, Rh, Ir and NiAl, derived from measurements (three are those of functionals that match molecular beams, one of them RPBE), the mean absolute error was 0.41 eV (46% of the mean size) in rev-vdW-DF2, 0.50 (55%) in r²SCAN+rVV10, 0.35 (39%) in optB88-vdW and 0.16 (18%) in RPBE. On average rev-vdW-DF2 put the 7 from the gas 0.56 eV (77%) too low, the 5 splittings on the surface 0.29 eV (31%) too low and the 3 recombinations 0.28 eV (22%) too high. In rev-vdW-DF2, 29 differences between them of over 0.2 eV (0.87 on average) were 58% off, and 86% had the right sign. So rev-vdW-DF2 missed our pass mark (0.2 eV and 25%, with differences under 50% off and 85% right in sign). RPBE met it. Trends between faces are barely tested. No measured case had a halogen, a precursor or a large ligand, or was on Mo or a silicide.", "In all 26 whole reactions that were checked against tabulated enthalpies (of metal halides, carbonyls and RuO₄), all four methods put the way from the gaseous precursor to the film too far uphill, by a mean 1.6 to 1.9 eV a molecule (47% to 57% of the mean size). Their spread doesn't show this error, and how it's shared among the steps is unknown.", "A random 162 steps were searched again on PET-MAD alone, about three times as hard and from another seed. In rev-vdW-DF2 its top was over 0.1 eV lower (about 14% of a typical barrier) in 24, and that much higher in 11. Only 10 of the lower ones were converged saddles that lead to the products, and those were at most 0.5 eV lower.", "As a test of the program alone, VASP made r²SCAN+rVV10 single points on the same structures for 1099 steps of smaller fragments without spin. Its barriers differed from our DFT code's by a mean 0.004 eV (0.6% of their mean size), and by at most 0.03."], "outcome": "The top is a saddle that was converged on DFT's forces, with a negative curvature along its mode. DFT relaxations from its two sides gave the structures before and after it. Those could stop at 0.05 eV/Å, so either may be a shelf and no true minimum.", "top_above_the_reactants_eV": {"r²SCAN+rVV10": 1.02, "optB88-vdW": 0.86, "RPBE": 1.05}, "reaction_energy_eV": {"rev-vdW-DF2": 0.07, "r²SCAN+rVV10": 0.16, "optB88-vdW": 0.01, "RPBE": -0.04, "range": "0.20 eV, of values near zero (0.15 eV without RPBE)", "signs": "differ, but only by RPBE's"}, "rates": {"about": "By transition-state theory, at kT/h over the highest in free energy of the top and the two sides, with no tunnelling, diffusion or count of equivalent paths. Where two fragments meet, a constant is per site, and is to be multiplied by both coverages. The adsorbate's atoms vibrate harmonically on a rigid slab, with imaginary modes and those under 50 cm⁻¹ raised to that, which understates the entropy of what is loosely bound.", "°C": [200, 300, 400], "forward": {"rev-vdW-DF2_zero_point_change_to_the_top_eV": 0.01, "rev-vdW-DF2_prefactor_over_the_top_at_300_°C_per_s": "7.8e+12", "log10_rate_constant_per_s": {"rev-vdW-DF2": [3.7, 5.3, 6.5], "r²SCAN+rVV10": [2.0, 3.9, 5.2], "optB88-vdW": [3.7, 5.3, 6.4], "RPBE": [1.6, 3.6, 5.0], "range": [2.1, 1.7, 1.5], "range_without_RPBE": [1.7, 1.4, 1.3]}}, "backward": {"rev-vdW-DF2_zero_point_change_to_the_top_eV": -0.02, "rev-vdW-DF2_prefactor_over_the_top_at_300_°C_per_s": "1.1e+12", "log10_rate_constant_per_s": {"rev-vdW-DF2": [3.9, 5.3, 6.3], "r²SCAN+rVV10": [3.1, 4.7, 5.8], "optB88-vdW": [3.2, 4.8, 5.9], "RPBE": [0.6, 2.6, 4.0], "range": [3.3, 2.7, 2.3], "range_without_RPBE": [0.8, 0.6, 0.5]}}}, "in_rev-vdW-DF2": {"apart": {"Al(CH3)2Cl*": "Al to 2 Al; C to 1 Al; Cl to 1 Al", "NiCl2*": "Ni to 4 Al; Cl to 1 Al (×2)", "Al(CH3)2Cl2*": "Cl to 1 Al (×2)", "NiCl*": "Ni to 4 Al; Cl to 1 Al"}, "along_the_path": {"before": {"eV_against_the_top_on_the_structures_mesh": -0.16, "parting_Ni11–Cl12_Å": 2.37, "forming_Al1–Cl12_Å": 4.03, "bonded": "Al to 2 Al; Cl to 1 Al (×3); Ni to 4 Al and 1 Ni"}, "top": {"eV_against_the_top_on_the_structures_mesh": 0.0, "parting_Ni11–Cl12_Å": 3.07, "forming_Al1–Cl12_Å": 3.38, "bonded": "Al to 2 Al; Cl to 1 Al (×3); Ni to 4 Al and 1 Ni"}, "after": {"eV_against_the_top_on_the_structures_mesh": -0.2, "parting_Ni11–Cl12_Å": 4.5, "forming_Al1–Cl12_Å": 2.54, "bonded": "Al to 3 Al; Cl to 1 Al (×3); Ni to 4 Al and 1 Ni"}}, "at_the_top": {"bonds_to_the_slab_Å": {"Al1–Al(s)": [2.98, 2.99], "Cl10–Al(s)": [2.31], "Ni11–Al(s)": [2.35, 2.38, 2.43, 2.48], "Ni11–Ni(s)": [2.59], "Cl12–Al(s)": [2.3], "Cl13–Al(s)": [2.44]}, "own_bonds_Å": {"Al1–C2": 1.98, "Al1–C6": 1.97, "Al1–Cl10": 2.42, "Ni11–Cl13": 2.19}, "bader_charge_e": -3.11, "bader_charges_e": {"Al1": 1.81, "C2": -0.71, "C6": -0.7, "Cl10": -0.89, "Ni11": -1.13, "Cl12": -0.81, "Cl13": -0.68}, "work_function_eV": {"clean": 3.87, "with_it": 4.48}, "d_band_centre_of_the_bonded_atoms_when_clean_eV": -2.26, "largest_move_of_a_slab_atom_Å": 0.3, "wavenumbers_cm-1": "55i 52 60 64 73 87 98 107 120 126 130 133 145 148 158 174 183 216 237 259 317 538 577 630 654 670 699 1159 1171 1382 1387 1393 1398 2910 2917 2980 2998 3004 3036", "structure_Å": "Al1 0.00 0.00 2.51; C2 1.07 -1.47 3.29; H3 0.58 -2.46 3.18; H4 1.17 -1.27 4.37; H5 2.09 -1.55 2.88; C6 -1.37 0.95 3.56; H7 -2.20 0.28 3.84; H8 -1.80 1.84 3.07; H9 -0.86 1.28 4.48; Cl10 1.63 1.78 2.41; Ni11 -5.18 -1.42 1.32; Cl12 -2.40 -2.36 2.25; Cl13 -4.75 0.41 2.45; Al(s) -1.30 0.91 -0.01; Al(s) -0.58 -1.66 0.08; Al(s) 1.43 1.59 0.12; Ni(s) -5.02 -1.38 -1.26; Al(s) -6.07 -3.22 0.05; Al(s) -3.36 -2.55 0.17; Al(s) -6.92 -0.58 -0.02; Al(s) -4.01 0.41 0.13"}}, "run_times": ["a search for a fragment's poses with the learned potential PET-MAD (100 atoms): 1,161 s on 16 vCPUs (Intel Xeon).", "a search for a step's saddles with the learned potential PET-MAD (103 atoms): 4,599 s on 16 vCPUs (AMD EPYC).", "rev-vdW-DF2 search for a saddle and its ends in our DFT code, with the learned potential PET-MAD choosing the steps (103 atoms): 1,810 s on 16 vCPUs (Intel Xeon).", "rev-vdW-DF2 relaxation of a slab in our DFT code (90 atoms): 31 s on 16 vCPUs (AMD EPYC).", "rev-vdW-DF2 single point on a slab in our DFT code, with a search for lower electronic states, 3 runs (90 to 103 atoms): 22 to 954 s each on 16 vCPUs (AMD EPYC, Intel Xeon).", "r²SCAN+rVV10 single point on a slab in our DFT code, with a search for lower electronic states, 2 runs (90 to 103 atoms): 209 to 261 s each on 16 vCPUs (Intel Xeon).", "optB88-vdW single point on a slab in our DFT code, with a search for lower electronic states, 2 runs (90 to 103 atoms): 58 to 123 s each on 16 vCPUs (Intel Xeon).", "RPBE single point on a slab in our DFT code, with a search for lower electronic states, 2 runs (90 to 103 atoms): 41 to 205 s each on 16 vCPUs (AMD EPYC, Intel Xeon).", "searches for saddles and their ends with a learned potential, and not DFT (103 atoms): 8 s on one shared H100.", "rev-vdW-DF2 force constants of an adsorbate by finite differences in our DFT code, 3 runs (103 atoms): 340 to 870 s each on 16 vCPUs (AMD EPYC, Intel Xeon)."]}